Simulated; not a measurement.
{"formula": "Mg2Ag5Au5", "space_group": "C2/m", "property": "Mössbauer parameters", "of": {"nucleus": "197Au"}, "method": {"name": "r²SCAN", "program": "dft", "known_error": "Those of linear gold(I) were 11 to 38% too small, and those of square-planar gold(III) up to 1.9 mm/s off, most of all where the measured one is near zero."}, "notes": ["Spin–orbit coupling is left out, which can move the gradients at and beside Au. In our tests it moved some heavy elements' by next to nothing, and Bi's in Bi₂Se₃ by over half.", "Where the asymmetry is near 1, the signs and Vzz's axis say little."], "caution": "Some of these results are doubtful; see the notes after them.", "structure": {"cell": {"a": 12.353, "b": 4.137, "c": 9.188, "beta": 117.03}, "sites": [["Mg", "4i", 0.1565, 0, 0.4987], ["Ag", "2a", 0, 0, 0], ["Ag", "4i", 0.0849, 0, 0.7565], ["Ag", "4i", 0.2511, 0, 0.2468], ["Au", "2d", 0, 0.5, 0.5], ["Au", "4i", 0.3376, 0, -0.0001], ["Au", "4i", 0.404, 0, 0.7317]], "relaxed_in": "r²SCAN", "starting_structure": "a calculated one from the Alexandria database"}, "values": {"sites": {"Au1": {"isomer_shift_mm_per_s": null, "quadrupole_splitting_mm_per_s": 1.1, "Vzz_1e21_V_per_m2": 8.98, "asymmetry": 0.99}, "Au2": {"isomer_shift_mm_per_s": null, "quadrupole_splitting_mm_per_s": 0.25, "Vzz_1e21_V_per_m2": 2.16, "asymmetry": 0.76, "Vzz_axis": "along its bonds to Ag and Au"}, "Au3": {"isomer_shift_mm_per_s": null, "quadrupole_splitting_mm_per_s": -1.08, "Vzz_1e21_V_per_m2": -10.2, "asymmetry": 0.04, "Vzz_axis": "towards a neighbouring Au"}}}, "ground_state": {"method": "r²SCAN", "program": "dft", "energy_above_hull_meV_per_atom": 46, "magnetic_order": "none"}, "notes_on_the_results": {"notes": ["The parameters are for atoms at rest. Velocities are for the γ ray of 77.3 keV. The splitting has the sign of eQVzz, for the ground level's tabulated quadrupole moment Q of +547 mb (Stone, IAEA, INDC(NDS)-0833, 2021). A site's number counts its element's sites in the structure's order.", "At Au1 the isomer shift comes out as +2.21 mm/s.", "At Au1, a coarser mesh of k-points changes the quadrupole splitting by 0.06 mm/s.", "At Au1 the asymmetry is so near 1 that the quadrupole splitting and Vzz have no sign.", "At Au2 the isomer shift comes out as +0.89 mm/s.", "At Au2, a coarser mesh of k-points changes the quadrupole splitting by 0.06 mm/s.", "At Au3 the isomer shift comes out as +2.31 mm/s.", "By Löwdin's projections in the DFT code, Au1's d orbitals hold 9.80 electrons, and dxy + dx²−y² − (dxz + dyz)/2 − dz² is +0.01, with z along the axis of Vzz; Au2's d orbitals hold 9.81 electrons, and dxy + dx²−y² − (dxz + dyz)/2 − dz² is 0.00, with z along the axis of Vzz; Au3's d orbitals hold 9.80 electrons, and dxy + dx²−y² − (dxz + dyz)/2 − dz² is +0.01, with z along the axis of Vzz. These counts move charge from anions to cations, so they compare only between sites with like neighbours, and to about 0.03 electron. A positive imbalance makes Vzz more positive, but uneven p orbitals, which aren't counted, often outweigh it.", "The isomer shift is against a source in Pt, from the density at the nucleus by a straight line that is fitted to the measured shifts of 12 sites. It misses those by nearly a fifth of their range, so the shift isn't given as a value."]}, "run_times": {"this_property": ["r²SCAN single point with electric field gradients (12 atoms, 972 k-points): 2.8 min on 16 vCPUs (Intel Xeon).", "r²SCAN single point with electric field gradients on a coarser k-mesh as a check (12 atoms, 432 k-points): 2.4 min on 4 vCPUs (Intel Xeon).", "r²SCAN single point (12 atoms, 432 k-points): 39 s on 16 vCPUs (Intel Xeon).", "Together these used 65 vCPU-minutes."]}}